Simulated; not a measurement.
{"formula": "MgS", "space_group": "R3m", "property": "phonon spectrum", "method": {"name": "harmonic phonons by finite displacements in r²SCAN", "program": "The DFT code for the forces and phonopy 4.13 for the interpolation, with our own scripts for the force constants and sums", "known_error": "In our tests of r²SCAN on insulators without moments, the highest optical frequency at Γ, without any longitudinal shift, was typically 1.3% from the measured one (91 crystals) and the entropy at 298 K 1.2% (62), with nine in ten within about 6 and 4%, but one soft polar mode was 30% too low."}, "notes": ["The force constants are from frozen waves at 8 distinct wavevectors, on a superlattice that is at least 16 Å across.", "The LO–TO splitting is from Born charges and ε∞ found by perturbation theory with r²SCAN.", "The optical frequencies at Γ are without the shift of the longitudinal modes.", "The sums over the modes are given whether or not the crystal survives to each temperature, and leave out anharmonicity and thermal expansion.", "An instability between the calculated wavevectors could be missed, as could a weak one to a uniform strain.", "The Debye temperature is that of a Debye spectrum with the same mean frequency, and can lie far from the usual one, which rests on the sound waves.", "The dispersion's lines are in the reciprocal axes of the conventional cell, and run from Γ up to the wave that doubles the primitive cell. A point with * is interpolated, which is least sure for the lowest branches, and can make a real mode imaginary. At ζ = 0 the longitudinal modes have their shift for that direction.", "Wavevectors q are in the reciprocal axes of the conventional cell.", "The remaining notes are on the crystal's structure and ground state.", "The gap in r²SCAN is typically 20 to 30% too narrow, by our tests."], "values": {"has_imaginary_modes": false, "highest_frequency_cm-1": 434, "optical_frequencies_at_gamma_cm-1": [67, 67, 67, 67, 90, 90, 170, 170, 280, 329, 332, 332, 334, 334, 336, 336, 337, 338, 338, 400, 400], "highest_longitudinal_frequency_at_gamma_cm-1": 434, "frequencies_at_zone_boundary_cm-1": {"q = (0, 0, 3/2)": [37, 37, 38, 38, 83, 83, 86, 86, 87, 89, 238, 242, 332, 332, 334, 334, 336, 336, 338, 338, 363, 367, 421, 424], "q = (0, 1/2, 1)": [87, 107, 115, 115, 128, 131, 131, 151, 260, 268, 269, 285, 328, 330, 330, 331, 331, 332, 333, 335, 339, 344, 352, 356], "q = (1/2, 0, 1/2)": [95, 96, 98, 114, 127, 128, 147, 165, 244, 260, 284, 288, 326, 328, 330, 331, 332, 333, 333, 335, 342, 346, 351, 354]}, "dispersion_cm-1": {"(ζ, 0, 0)": {"ζ = 0": [0, 0, 0, 67, 67, 67, 67, 90, 90, 170, 170, 280, 329, 333, 333, 334, 335, 336, 336, 337, 338, 400, 400, 434], "ζ = 3/8*": [85, 99, 101, 116, 120, 124, 126, 177, 211, 249, 254, 275, 314, 328, 330, 330, 331, 333, 333, 335, 341, 361, 372, 383], "ζ = 3/4": [75, 78, 78, 91, 111, 112, 138, 157, 165, 186, 226, 248, 327, 329, 330, 332, 333, 334, 335, 336, 348, 369, 398, 410], "ζ = 9/8*": [39, 46, 67, 71, 86, 98, 98, 113, 117, 128, 215, 253, 331, 332, 333, 334, 335, 336, 337, 338, 350, 373, 414, 423], "ζ = 3/2": [87, 107, 115, 115, 128, 131, 131, 151, 260, 268, 269, 285, 328, 330, 330, 331, 331, 332, 333, 335, 339, 344, 352, 356]}, "(ζ, ζ, 0)": {"ζ = 0": [0, 0, 0, 67, 67, 67, 67, 90, 90, 170, 170, 280, 329, 333, 333, 334, 335, 336, 336, 337, 338, 400, 400, 434], "ζ = 1/6*": [75, 99, 109, 112, 119, 123, 135, 164, 169, 212, 212, 262, 317, 327, 331, 331, 334, 335, 336, 340, 343, 380, 380, 399], "ζ = 1/4": [106, 108, 111, 139, 149, 156, 166, 172, 218, 255, 255, 270, 307, 327, 328, 330, 333, 335, 338, 338, 342, 350, 351, 362], "ζ = 1/3*": [107, 111, 132, 137, 158, 173, 175, 183, 254, 255, 270, 270, 320, 321, 323, 324, 327, 330, 330, 334, 342, 343, 344, 344], "ζ = 1/2": [87, 107, 115, 115, 128, 131, 131, 151, 260, 268, 269, 285, 328, 330, 330, 331, 331, 332, 333, 335, 339, 344, 352, 356]}, "(0, 0, ζ)": {"ζ = 0": [0, 0, 0, 67, 67, 67, 67, 90, 90, 170, 170, 280, 333, 333, 334, 334, 336, 336, 337, 338, 338, 400, 400, 430], "ζ = 3/8*": [10, 10, 22, 60, 60, 72, 72, 90, 90, 150, 189, 276, 333, 333, 334, 334, 336, 336, 338, 338, 340, 392, 406, 430], "ζ = 3/4*": [19, 19, 45, 53, 53, 77, 77, 89, 89, 130, 207, 267, 333, 333, 334, 334, 336, 336, 338, 338, 347, 384, 412, 428], "ζ = 9/8*": [29, 29, 46, 46, 66, 81, 81, 87, 87, 109, 224, 254, 332, 332, 334, 334, 336, 336, 338, 338, 356, 375, 418, 426], "ζ = 3/2": [37, 37, 38, 38, 83, 83, 86, 86, 87, 89, 238, 242, 332, 332, 334, 334, 336, 336, 338, 338, 363, 367, 421, 424]}}, "density_of_states": {"bin_width_cm-1": 25, "percent_of_modes": [0, 1, 2, 7, 10, 9, 6, 2, 2, 4, 6, 1, 3, 37, 5, 3, 2, 0]}, "mean_frequency_cm-1": 249, "mean_frequency_by_element_cm-1": {"Mg": 260, "S": 238}, "debye_temperature_of_the_mean_frequency_K": 478, "widest_gap_cm-1": 19, "branch_groups": [{"branches": 12, "range_cm-1": [0, 288], "kinetic_energy_percent": {"S": 59, "Mg": 41}}, {"branches": 12, "range_cm-1": [307, 434], "kinetic_energy_percent": {"Mg": 59, "S": 41}}], "zero_point_energy_meV_per_atom": 46.3, "vibrational_free_energy_meV_per_atom": {"50 K": 46, "100 K": 44, "200 K": 32, "298 K": 10, "600 K": -96, "1000 K": -295}, "vibrational_entropy_J_per_K_mol_atoms": {"50 K": 1.8, "100 K": 6.6, "200 K": 16.9, "298 K": 25.1, "600 K": 41.3, "1000 K": 53.7}, "isochoric_heat_capacity_J_per_K_mol_atoms": {"50 K": 4.0, "100 K": 10.6, "200 K": 18.8, "298 K": 21.8, "600 K": 24.1, "1000 K": 24.6}, "isochoric_specific_heat_at_298_K_J_per_g_K": 0.773, "mean_on_site_force_constant_N_per_m": {"Mg": 113, "S": 127}, "rms_displacement_along_one_axis_at_298_K_Å": {"Mg": 0.112, "S": 0.105}, "rms_displacement_along_one_axis_at_0_K_Å": {"Mg": 0.06, "S": 0.054}, "rms_displacement_by_axis_at_298_K_Å": {"Mg": {"c": 0.114, "perpendicular to c": 0.111}, "S": {"c": 0.107, "perpendicular to c": 0.105}}}, "measured": ["Measured on MgS (Fm-3m): heat capacity 45.6 J/(mol K) (298.15 K, evaluated compilation).", "Measured on MgS (Fm-3m): heat capacity 45.58 J/(mol K) (298 K).", "Measured on MgS (Fm-3m): heat capacity 22.8 J/(K·mol of atoms) (298.15 K, evaluated compilation).", "Measured on MgS (Fm-3m): highest zone-centre phonon 240 cm⁻¹ (infrared spectroscopy).", "Measured on MgS (niningerite, Fm-3m): standard entropy 50.3 J/(mol K) (298.15 K).", "Measured on MgS (Fm-3m): standard entropy 12.03 cal/(mol K) (298 K).", "Measured on MgS (NaCl type, Fm-3m): zone-centre LO phonon 430 cm⁻¹."], "structure": {"cell": {"a": 4.015, "c": 39.012}, "sites": [["Mg", "3a", 0, 0, 0], ["Mg", "3a", 0, 0, 0.1662], ["Mg", "3a", 0, 0, 0.4164], ["Mg", "3a", 0, 0, 0.5831], ["S", "3a", 0, 0, 0.1033], ["S", "3a", 0, 0, 0.3536], ["S", "3a", 0, 0, 0.5201], ["S", "3a", 0, 0, 0.937]], "relaxed_in": "r²SCAN", "starting_structure": "a calculated one from the Alexandria database"}, "ground_state": {"method": "r²SCAN", "program": "dft", "energy_above_hull_meV_per_atom": 27, "magnetic_order": "none"}, "notes_on_the_results": {"notes": ["The zone's boundary is listed only where a wave doubles the cell. The softest mode there has 57% of its kinetic energy on S and 43% on Mg, and moves the atoms mostly perpendicular to c.", "The remaining notes are on the crystal's structure and ground state.", "The crystal lies 27 meV per atom above another structure of this formula, a measured one (COD 9008672) in space group Fm-3m."]}, "run_times": {"this_property": ["r²SCAN single point, 17 runs (8 atoms, 128 k-points): 10 to 17 s each on 4 vCPUs (AMD EPYC), summing to 4.2 min.", "r²SCAN single point, 97 runs: from 7 s (16 atoms, 64 k-points) to 21 s (32 atoms, 32 k-points) on 16 vCPUs (AMD EPYC), summing to 22 min.", "r²SCAN DFPT permittivity and Born charges with their ground state (8 atoms, 64 k-points, further k-points of its own for the field's response): 26 s on 4 vCPUs (AMD EPYC).", "phonopy, phonon spectrum and thermal properties from given force constants (8 atoms): 2 s on 4 vCPUs (AMD EPYC).", "phonopy, phonon density of states from given force constants (8 atoms): 2 s on 4 vCPUs (AMD EPYC).", "phonopy, phonon dispersion from given force constants (8 atoms): 2 s on 4 vCPUs (AMD EPYC).", "Together these used 6.2 vCPU-hours."]}}